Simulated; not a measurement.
{"formula": "C8H11ClCuN2O3S", "space_group": "P-1", "property": "effective masses", "method": {"name": "r²SCAN+rVV10 without spin–orbit coupling or phonons, as the bare bands' conductivity masses, averaged over each edge's carriers at 300 K", "program": "The DFT code and BoltzTraP2 26.3.1"}, "notes": ["A carrier's mass is the harmonic mean over directions.", "The distance to the next band is the least at one k-point, among the states within 0.1 eV of the edge.", "A density-of-states mass is that of one band with both spins which would hold as many carriers.", "The moments are held in their order, which a real crystal may have lost at 300 K. Another order, even of nearly the same energy, can halve or double a heavy mass.", "Values are capped at 50 mₑ. A heavier mass is only rough, and the interpolation's noise can make it far too light.", "Coordinates of k are in the reciprocal axes of the conventional cell.", "The remaining notes are on the crystal's structure and ground state.", "r²SCAN binds monovalent Cu in oxides too weakly against divalent Cu and the metal, by about 0.1 eV for each Cu atom in our test against measurement. So it makes Cu₂O unstable against CuO and Cu, though the real one is stable. r²SCAN binds monovalent Cu in halides too weakly against divalent Cu and the metal, by 0.3 to 0.5 eV for each Cu atom in our tests against measurement. So it makes the real CuCl, CuBr and CuI unstable, and halides with less Cu too stable.", "Without a U, the gap in r²SCAN+rVV10 of a compound with moments on an open d shell can be several times too narrow.", "r²SCAN+rVV10 can choose the wrong magnetic order, or give one to a crystal that really has none."], "caution": "Some of these results are doubtful; see the notes after them.", "structure": {"cell": {"a": 8.115, "b": 8.168, "c": 9.021, "alpha": 105.26, "beta": 97.87, "gamma": 112.21}, "sites": [["N", "2i", 0.1263, 0.2183, 0.315], ["N", "2i", 0.1359, 0.6857, 0.7705], ["H", "2i", 0.006, 0.2479, 0.6594], ["H", "2i", 0.0418, 0.5474, 0.7311], ["H", "2i", 0.1811, 0.6693, 0.5402], ["H", "2i", 0.1866, 0.4648, 0.9259], ["H", "2i", 0.2619, 0.8972, 0.6799], ["H", "2i", 0.3034, 0.2305, 0.7373], ["H", "2i", 0.3504, 0.182, 0.2607], ["H", "2i", 0.3738, 0.641, 0.7616], ["H", "2i", 0.41, 0.8543, 0.9037], ["H", "2i", 0.4281, 0.5988, 0.012], ["H", "2i", 0.4809, 0.1962, 0.5342], ["Cu", "2i", 0.0105, 0.2079, 0.102], ["C", "2i", 0.0295, 0.2363, 0.4231], ["C", "2i", 0.0898, 0.2405, 0.5762], ["C", "2i", 0.1477, 0.7557, 0.636], ["C", "2i", 0.2552, 0.2288, 0.6185], ["C", "2i", 0.2836, 0.2032, 0.3548], ["C", "2i", 0.299, 0.6067, 0.9724], ["C", "2i", 0.3161, 0.7048, 0.8506], ["C", "2i", 0.3534, 0.2092, 0.506], ["O", "2i", 0.0932, 0.7579, 0.0933], ["O", "2i", 0.2195, 0.6093, 0.2441], ["O", "2i", 0.4249, 0.9078, 0.2237], ["S", "2i", 0.2608, 0.7311, 0.1478], ["Cl", "2i", 0.2211, 0.1465, 0.9816]], "relaxed_in": "r²SCAN+rVV10", "starting_structure": "a measured one from the Crystallography Open Database"}, "values": {"electron_mass_mₑ": 29, "electron_masses_by_direction_mₑ": {"at 4° from c": 13, "at 4° from a": 43, "at 2° from the normal to the ac plane": "over 50"}, "electron_density_of_states_mass_mₑ": 9.9, "effective_density_of_conduction_states_at_300_K_per_cm3": 7.8e+20, "conduction_bottom_at": "Γ", "distance_to_the_next_conduction_band_of_its_spin_eV": 0.0, "distance_to_the_conduction_bottom_of_the_other_spin_eV": 1.59, "hole_mass_mₑ": "over 50", "hole_masses_by_direction_mₑ": {"at 8° from a": 33, "at 17° from c": "over 50", "at 4° from the normal to the ac plane": "over 50"}, "hole_density_of_states_mass_mₑ": 11, "effective_density_of_valence_states_at_300_K_per_cm3": 9.7e+20, "valence_top_at": "Γ", "distance_to_the_next_valence_band_of_its_spin_eV": 0.02, "distance_to_the_valence_top_of_the_other_spin_eV": 0.07}, "ground_state": {"method": "r²SCAN+rVV10", "program": "dft", "energy_above_hull_meV_per_atom": 224, "magnetic_order": "ferromagnetic", "kind_of_order_is_decided_in_this_method": false}, "notes_on_the_results": {"notes": ["Electrons, whose edge lies at Γ: 13.1 mₑ at 4° from c, 42.7 at 4° from a and 340 at 2° from the normal to the ac plane, with a harmonic mean of 29.2. Their density-of-states mass, that of one band with both spins which would hold as many carriers as all their valleys do, is 9.90 mₑ. At the edge's own wavevector, the next band of its spin lies 0.03 eV higher. Among the states within 0.1 eV of the edge, that vertical distance falls to zero. The other spin's edge lies about 1.59 eV higher.", "Holes, whose edge lies at Γ: 32.9 mₑ at 8° from a, 87 at 17° from c and 350 at 4° from the normal to the ac plane, with a harmonic mean of 67. Their density-of-states mass, that of one band with both spins which would hold as many carriers as all their valleys do, is 11.4 mₑ. At the edge's own wavevector, the next band of its spin lies 0.39 eV lower. Among the states within 0.1 eV of the edge, that vertical distance falls to about 0.02 eV. The other spin's edge lies about 0.07 eV lower.", "HSE06 puts the valence top at zone-boundary point k = (0.5, 0, −0.5), so the holes' masses may differ from these.", "The gap of these bands, 1.56 eV, is well under HSE06's, 3.71, but HSE06 can overstate the gaps of such compounds, so either may be the nearer.", "The remaining notes are on the crystal's structure and ground state.", "Its volume ends 5% smaller than in the measured structure from which it began. The calculation leaves out thermal and zero-point expansion.", "The magnetic order is undecided, since the lowest states are too close to rank with confidence."], "on_the_method": {"known_error": "We have no test on magnets or on crystals of molecules or on bands as narrow as its electrons' and holes', whose masses depend strongly on the functional, and whose real carriers often hop as small polarons."}}, "run_times": {"this_property": ["r²SCAN+rVV10 single point with band energies, 4 runs (54 atoms, 80 k-points, spin-polarised): from 77 s (bands at 51 k-points) to 2.4 min (bands at 286 k-points) on 16 vCPUs, summing to 7.4 min.", "BoltzTraP2, band interpolation and Boltzmann transport (54 atoms, 7 bands, 309 irreducible k-points): 4 s on 4 vCPUs (Intel Xeon).", "Together these used 2.0 vCPU-hours."]}}